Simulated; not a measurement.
{"step": "Al(CH3)3Cl* → Al(CH3)2Cl* + CH3*", "face": "NiAl(100)", "about": "Part of a network of reactions for the thermal atomic layer deposition of NiAl on itself. The slab was cut from the crystal at rev-vdW-DF2's lattice (a = 2.881 Å), and is 8.6 Å thick, with its lowest 57% of atoms held and Al outermost. In rev-vdW-DF2 its surface energy is 26% above that of the lowest face that was tried, (110), at chemical potentials midway between those of the film's equilibria with its two neighbouring solids. In rev-vdW-DF2's tests of this slab with Cl, CO and an adatom, a finer k-mesh than the energies' moved an energy of adsorption by up to 0.02 eV (1.4%), a wider cell (where the site was the same) by 0.007 eV (0.4%), and more held layers by 0.03 eV (1.9%), where the percentages are of those energies' mean size.", "method": "Plane-wave PAW DFT in our DFT code. rev-vdW-DF2 made the structures and vibrations, from starts that learned potentials proposed, and r²SCAN+rVV10, optB88-vdW and RPBE are single points on those structures. optB88-vdW is close kin to rev-vdW-DF2, so their agreement shows little, and RPBE has no dispersion, so it binds large fragments too weakly. A star marks what is adsorbed. Each fragment is alone in its cell on a clean face, where a film that grows is crowded and rough. Energies are electronic, with no zero-point energy unless they say so. The slab is Al48Ni36, with its lowest 48 atoms held, in a cell of 1.00 nm² by 27.5 Å, with a dipole correction. Its k-mesh is 2×2 shifted for structures and 3×3 shifted for energies, which are extrapolated from a Gaussian smearing of 0.2 eV. Each energy had a search for lower electronic states. rev-vdW-DF2's also tested for a magnet, and the other methods have spin only where it found one. Wavenumbers are with the slab held still, so by the reduced mass the stretch of a bond to one of its atoms is too low, by up to about half where that atom is much the lighter. Reactants and products are each at their lowest found, and apart, from runs that aren't among those timed here. For a metal complex that any cycle doses, a whole silane, H2, O2, O3 and N2O, that is only among the forms in which it lands from the gas. Atoms count as bonded within 1.22 times the sum of their covalent radii plus 0.1 Å, and hollows of different stacking aren't told apart.", "search": "The learned potential PET-MAD began 18 scans and 40 guesses with the bonds half made, and refined the lowest, which it also tried at 24 other places. Another learned potential climbed from 32 copies of the lowest tops. DFT tried 3 of the lowest paths, and a lower one may exist. Moves between sites and conformers are taken to be faster than the step. One calculator jumped between all these structures, which is the likely cause of any warning on its trajectory's energy.", "known_errors": ["Against 15 barriers of small molecules on Ru, Rh, Ir and NiAl, derived from measurements (three are those of functionals that match molecular beams, one of them RPBE), the mean absolute error was 0.41 eV (46% of the mean size) in rev-vdW-DF2, 0.50 (55%) in r²SCAN+rVV10, 0.35 (39%) in optB88-vdW and 0.16 (18%) in RPBE. On average rev-vdW-DF2 put the 7 from the gas 0.56 eV (77%) too low, the 5 splittings on the surface 0.29 eV (31%) too low and the 3 recombinations 0.28 eV (22%) too high. In rev-vdW-DF2, 29 differences between them of over 0.2 eV (0.87 on average) were 58% off, and 86% had the right sign. So rev-vdW-DF2 missed our pass mark (0.2 eV and 25%, with differences under 50% off and 85% right in sign). RPBE met it. Trends between faces are barely tested. No measured case had a halogen, a precursor or a large ligand, or was on Mo or a silicide.", "In all 26 whole reactions that were checked against tabulated enthalpies (of metal halides, carbonyls and RuO₄), all four methods put the way from the gaseous precursor to the film too far uphill, by a mean 1.6 to 1.9 eV a molecule (47% to 57% of the mean size). Their spread doesn't show this error, and how it's shared among the steps is unknown.", "A random 162 steps were searched again on PET-MAD alone, about three times as hard and from another seed. In rev-vdW-DF2 its top was over 0.1 eV lower (about 14% of a typical barrier) in 24, and that much higher in 11. Only 10 of the lower ones were converged saddles that lead to the products, and those were at most 0.5 eV lower.", "As a test of the program alone, VASP made r²SCAN+rVV10 single points on the same structures for 1099 steps of smaller fragments without spin. Its barriers differed from our DFT code's by a mean 0.004 eV (0.6% of their mean size), and by at most 0.03."], "outcome": "The top is a saddle that was converged on DFT's forces, with a negative curvature along its mode. DFT relaxations from its two sides gave the structures before and after it. Those could stop at 0.05 eV/Å, so either may be a shelf and no true minimum.", "top_above_the_reactants_eV": {"rev-vdW-DF2": 0.06, "r²SCAN+rVV10": -0.03, "optB88-vdW": 0.11, "RPBE": 0.15, "range": "0.18 eV, of values near zero (0.14 eV without RPBE)"}, "reaction_energy_eV": {"rev-vdW-DF2": -0.78, "r²SCAN+rVV10": -0.7, "optB88-vdW": -0.83, "RPBE": -1.02, "range": "0.32 eV, 38% of their mean size (0.13 eV without RPBE)", "signs": "agree"}, "rates": {"about": "By transition-state theory, at kT/h over the highest in free energy of the top and the two sides, with no tunnelling, diffusion or count of equivalent paths. Where two fragments meet, a constant is per site, and is to be multiplied by both coverages. The adsorbate's atoms vibrate harmonically on a rigid slab, with imaginary modes and those under 50 cm⁻¹ raised to that, which understates the entropy of what is loosely bound.", "°C": [200, 300, 400], "forward": {"rev-vdW-DF2_zero_point_change_to_the_top_eV": -0.01, "rev-vdW-DF2_prefactor_over_the_top_at_300_°C_per_s": "1.2e+12", "log10_rate_constant_per_s": {"rev-vdW-DF2": [11.6, 11.7, 11.7], "r²SCAN+rVV10": [12.6, 12.5, 12.4], "optB88-vdW": [11.1, 11.3, 11.4], "RPBE": [10.6, 10.9, 11.0], "range": [2.0, 1.6, 1.4], "range_without_RPBE": [1.5, 1.2, 1.0]}}, "backward": {"rev-vdW-DF2_zero_point_change_to_the_top_eV": 0.03, "rev-vdW-DF2_prefactor_over_the_top_at_300_°C_per_s": "4.3e+10", "log10_rate_constant_per_s": {"rev-vdW-DF2": [1.5, 3.0, 4.1], "r²SCAN+rVV10": [3.3, 4.5, 5.4], "optB88-vdW": [0.4, 2.1, 3.3], "RPBE": [-2.2, 0.0, 1.6], "range": [5.5, 4.5, 3.8], "range_without_RPBE": [2.9, 2.4, 2.1]}}}, "in_rev-vdW-DF2": {"apart": {"Al(CH3)3Cl*": "Al to 4 Al and 1 Ni; C to 1 Al (×2); Cl to 1 Al", "Al(CH3)2Cl*": "Al to 2 Al; C to 1 Al; Cl to 1 Al", "CH3*": "C to 1 Al"}, "along_the_path": {"before": {"eV_against_the_top_on_the_structures_mesh": -0.02, "parting_Al1–C10_Å": 2.2, "bonded": "Al to 4 Al and 1 Ni; C to 1 Al (×3); Cl to 1 Al"}, "top": {"eV_against_the_top_on_the_structures_mesh": 0.0, "parting_Al1–C10_Å": 2.36, "bonded": "Al to 4 Al and 1 Ni; C to 1 Al (×3); Cl to 1 Al"}, "after": {"eV_against_the_top_on_the_structures_mesh": -0.19, "parting_Al1–C10_Å": 3.12, "bonded": "Al to 4 Al and 1 Ni; C to 1 Al (×2); Cl to 1 Al"}}, "at_the_top": {"bonds_to_the_slab_Å": {"Al1–Ni(s)": [2.52], "Al1–Al(s)": [2.66, 2.67, 2.67, 2.85], "C2–Al(s)": [2.53], "C6–Al(s)": [2.13], "C10–Al(s)": [2.12], "Cl14–Al(s)": [2.38]}, "own_bonds_Å": {"Al1–C2": 2.05, "Al1–C6": 2.33, "Al1–C10": 2.36, "Al1–Cl14": 2.37}, "bader_charge_e": -1.21, "bader_charges_e": {"Al1": 2.08, "C2": -0.81, "C6": -0.82, "C10": -0.82, "Cl14": -0.87}, "work_function_eV": {"clean": 4.22, "with_it": 3.69}, "d_band_centre_of_the_bonded_atoms_when_clean_eV": -1.98, "largest_move_of_a_slab_atom_Å": 0.51, "wavenumbers_cm-1": "35i 83 97 109 138 140 170 178 209 213 262 276 307 321 324 381 388 499 518 584 599 634 654 704 1181 1213 1219 1358 1368 1376 1386 1393 1411 2859 2897 2900 2942 2945 2953 2996 2998 3008", "structure_Å": "Al1 0.00 0.00 1.66; C2 -0.35 1.83 2.52; H3 -0.27 1.44 3.56; H4 0.41 2.62 2.47; H5 -1.36 2.28 2.47; C6 -2.19 -0.53 2.26; H7 -1.54 -0.51 3.15; H8 -2.69 -1.51 2.36; H9 -2.93 0.27 2.43; C10 2.25 0.36 2.25; H11 1.64 0.12 3.14; H12 2.62 1.38 2.43; H13 3.10 -0.34 2.36; Cl14 0.45 -2.21 2.41; Ni(s) 0.03 -0.14 -0.85; Al(s) -0.40 2.04 0.00; Al(s) 2.18 0.28 0.14; Al(s) -2.11 -0.58 0.13; Al(s) 0.48 -2.30 0.04"}}, "notes": ["In r²SCAN+rVV10 the top lies below the reactants or the products, so the barrier is only the rise to the higher of those."], "run_times": ["a search for a fragment's poses with the learned potential PET-MAD (98 atoms): 928 s on 16 vCPUs (Intel Xeon).", "a search for a step's saddles with the learned potential PET-MAD (98 atoms): 1,033 s on 16 vCPUs (AMD EPYC).", "rev-vdW-DF2 search for a saddle and its ends in our DFT code, with the learned potential PET-MAD choosing the steps (98 atoms): 1,971 s on 16 vCPUs (Intel Xeon).", "rev-vdW-DF2 relaxation of a slab in our DFT code (84 atoms): 53 s on 16 vCPUs (Intel Xeon).", "rev-vdW-DF2 single point on a slab in our DFT code, with a search for lower electronic states, 3 runs (84 to 98 atoms): 37 to 264 s each on 16 vCPUs (AMD EPYC, Intel Xeon).", "r²SCAN+rVV10 single point on a slab in our DFT code, with a search for lower electronic states, 2 runs (84 to 98 atoms): 130 to 308 s each on 16 vCPUs (AMD EPYC, Intel Xeon).", "optB88-vdW single point on a slab in our DFT code, with a search for lower electronic states, 2 runs (84 to 98 atoms): 73 to 103 s each on 16 vCPUs (Intel Xeon).", "RPBE single point on a slab in our DFT code, with a search for lower electronic states, 2 runs (84 to 98 atoms): 38 to 44 s each on 16 vCPUs (AMD EPYC, Intel Xeon).", "searches for saddles and their ends with a learned potential, and not DFT (98 atoms): 29 s on one shared H100.", "rev-vdW-DF2 force constants of an adsorbate by finite differences in our DFT code, 3 runs (98 atoms): 427 to 832 s each on 16 vCPUs (AMD EPYC, Intel Xeon)."]}